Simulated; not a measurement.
{"formula": "K3Mg2PdF9", "space_group": "P-3m1", "property": "band gap", "method": {"name": "HSE06, without phonons or spin–orbit coupling", "program": "dft", "known_error": "In our one test on a magnet of a 4d or 5d metal HSE06's gap was about 2 eV wider than the measured one, and in 44 magnetic insulators of 3d metals it missed by 0.7 eV on average."}, "notes": ["Whether the gap is direct is judged in the zone of the magnetic cell, which is twice as large as the crystal's primitive cell and folds its bands.", "Excitations within a partly filled d shell can absorb light far below this gap.", "The remaining notes are on the crystal's structure and ground state.", "r²SCAN can choose the wrong magnetic order, or give one to a crystal that really has none."], "structure": {"cell": {"a": 5.756, "c": 7.094}, "sites": [["K", "1a", 0, 0, 0], ["K", "2d", "1/3", "2/3", 0.3386], ["Mg", "2d", "1/3", "2/3", 0.8462], ["Pd", "1b", 0, 0, 0.5], ["F", "3e", 0.5, 0, 0], ["F", "6i", 0.1741, 0.8259, 0.68]], "relaxed_in": "r²SCAN", "starting_structure": "a calculated one from the Alexandria database"}, "values": {"band_gap_eV": 4.21, "gap_type": "indirect", "least_direct_gap_eV": 4.26}, "ground_state": {"method": "r²SCAN", "program": "dft", "energy_above_hull_meV_per_atom": 15, "band_gap_eV": 2.42, "magnetic_order": "antiferromagnetic"}, "run_times": {"this_property": ["HSE06 single point with band energies (30 atoms, 30 k-points, bands at 7 k-points, spin-polarised): 3.4 min on 16 vCPUs (Intel Xeon)."]}}